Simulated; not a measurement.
{"formula": "BaIn2CrF8", "space_group": "P-1", "property": "vacancy", "of": {"defect": "Ba vacancy", "charge": 0}, "method": {"name": "r²SCAN+U (U = 1 eV on Cr) supercell, relaxed in a fixed cell", "program": "dft", "known_error": ""}, "notes": ["Only the neutral defect was calculated, though in a crystal with a gap a charged one may cost less.", "The remaining notes are on the crystal's structure and ground state.", "In our tests on five chlorides and bromides, the gap in r²SCAN with a U was up to 1.5 eV too narrow. We have tested no fluoride, whose gap may be several eV too narrow.", "r²SCAN+U can choose the wrong magnetic order, or give one to a crystal that really has none."], "caution": "The crystal's structure or ground state is in some doubt; see the notes after the results.", "structure": {"cell": {"a": 6.334, "b": 4.317, "c": 7.589, "alpha": 80.39, "beta": 77.21, "gamma": 74.98}, "sites": [["Ba", "1a", 0, 0, 0], ["In", "2i", 0.4315, 0.4305, 0.6804], ["Cr", "1b", 0, 0, 0.5], ["F", "2i", 0.0678, 0.6041, 0.6665], ["F", "2i", 0.2221, 0.836, 0.2864], ["F", "2i", 0.3468, -0.0366, 0.7217], ["F", "2i", 0.2861, 0.4117, 0.9516]], "relaxed_in": "r²SCAN+U (U = 1 eV on Cr)", "starting_structure": "a calculated one from the Alexandria database"}, "values": {"formation_energy_with_its_atom_put_in_its_element_eV": null, "element_as": null, "change_of_net_moment_muB": null}, "ground_state": {"method": "r²SCAN+U", "program": "dft", "energy_above_hull_meV_per_atom": 82, "magnetic_order": "ferromagnetic", "kind_of_order_is_decided_in_this_method": false}, "notes_on_the_results": {"notes": ["Its energy isn't settled. Of the 46 atoms over 5.0 Å away, it moves 22 by more than the 0.5 Å that is allowed. The largest such move is F's 1.40 Å, so the supercell may be too small for it, or the crystal unstable. In a supercell of 72 atoms that repeats every 10.5 Å, the calculation gave 5.52 eV for the vacancy, against bcc Ba (space group Im-3m). The vacancy is set against the supercell relaxed without it, which lies 0.07 eV under the undistorted crystal. The cell's net moment changed by −2.00 μB. A lone vacancy's energy in this crystal may be very different, so nothing here counts as a value. A learned potential (PET-OMat) gave DFT its first guess. Two further starting structures for DFT had a new bond between two of the vacancy's anions. Those gave no clearly lower form.", "The remaining notes are on the crystal's structure and ground state.", "The crystal's relaxation moved far from the starting structure.", "The magnetic order is undecided, since the lowest states are too close to rank with confidence.", "The gap depends on the order: in r²SCAN+U and on the same k-points, another state, with opposed spins and no net moment, has a gap that is 0.05 eV wider."]}, "run_times": {"this_property": ["The learned potential PET-OMat, relaxations of a supercell with a vacancy (71 atoms, 1 defect position): 1.9 min on 16 vCPUs (AMD EPYC).", "r²SCAN+U relaxation in a fixed cell, 12 runs (8 k-points, spin-polarised): from 97 s (71 atoms, 9 steps) to 9.5 min (71 atoms, 22 steps) on 16 vCPUs, summing to 60 min.", "r²SCAN+U single point (12 atoms, 48 k-points, spin-polarised): 11 s on 4 vCPUs (Intel Xeon).", "r²SCAN+U single point, 3 runs (spin-polarised): from 13 s (12 atoms, 108 k-points) to 1.9 min (72 atoms, 18 k-points) on 16 vCPUs (AMD EPYC), summing to 3.8 min.", "Together these used 18 vCPU-hours.", "Its runs, timed or not, include those on the perfect crystal, but not any shared ones behind its element's energy."]}}